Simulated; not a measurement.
{"material": "amorphous C₅₆H₃₃B₁₁ at 2.242 g/cm³", "family": "covalent amorphous films", "design": {"base": "C", "second": "H", "second_percent": 33, "third": "B", "third_percent": 11, "fourth": null, "fourth_percent": 0, "packing": 87}, "nominal_atomic_percent": {"B": 11.0, "C": 56.0, "H": 33.0}, "method": "One cell of this glass, which learned potentials quenched from the melt and DFT then relaxed. One cell's values scatter about the glass's. Springs hindered gas molecules from forming while it was hot, and where there is Si they also hinder any O from bonding to C or H. The density is an input. So fast a quench leaves far more dangling bonds than a real film has, and the composition may really crystallise or unmix. VASP then calculated the cells in r²SCAN+rVV10 at one k-point, without spin. A cell counts as relaxed if no force is over 0.15 eV/Å. A learned potential proposes how the ions follow a strain or a field, and directions in which it slides are pinned. That can leave one cell's modulus a fifth too high. The moduli are Voigt's averages, an upper bound. Neighbours are counted within 0.4 Å of the sum of their covalent radii but not across four-membered rings, and their means are over the atoms other than hydrogen. The mean bond length averages each kind of bond's median, and leaves out bonds to hydrogen. The formation energy is from the elements' crystals and molecules, whose runs had their own cutoff and k-meshes, with no correction. The electrons' responses are plain r²SCAN's. The spectrum is of independent electrons on a finer mesh, with the empty bands raised by HSE06's shift. The index is at 633 nm, from ε∞ in a finite field, with that spectrum's dispersion. A defect's absorption can pull a cell's index below √ε∞.", "check_against_measurements": {"summary": "Against measurements on deposited films, at their measured densities, this method's mean error, and its root-mean-square error in a change, were: Young's modulus 15% high and 31% (9 cases, and 4 with no value); index 31% high and 76% (10 cases, and 7 with no value); dielectric constant κ 4% low and 23% (13 cases, and 1 with no value). Over amorphous materials of all sorts, they were 1% high and 2% for 50 bond lengths, and 1% high and 13% for 53 coordination numbers. The index did no better than predicting no change. No formation energy or thermal conductivity was compared.", "properties": {"Young's modulus": {"bar": "missed, with an error in a change of 31%, against a bar of 22% and 143% for predicting no change", "least_change_taken_as_resolved": "37%"}, "dielectric constant κ": {"bar": "missed, with an error in a change of 23%, against a bar of 15% and 40% for predicting no change", "least_change_taken_as_resolved": "27%"}, "mean bond length": {"bar": "missed, with an error in a change of 2.7% among films, against a bar of 2% and 22% for predicting no change", "least_change_taken_as_resolved": "4%"}, "mean coordination number": {"bar": "missed, with an error in a change of 13% (15% among films), against a bar of 10% and 69% for predicting no change", "least_change_taken_as_resolved": "17%"}}, "failed": {"refractive index": "an error in a change of 76%, against a bar of 3.5% and 18% for predicting no change"}}, "atoms_in_the_cell": {"B": 14, "C": 71, "H": 42}, "density_g_per_cm3": 2.242, "youngs_modulus_gpa": 245.729, "mean_coordination": 3.612, "mean_bond_length_angstrom": 1.508, "formation_energy_ev_per_atom": 0.276, "pressure_gpa": 16.486, "bulk_modulus_gpa": 196.228, "shear_modulus_gpa": 95.149, "failures": [], "structure_from_the_learned_potential": {"cubic_cell_side_angstrom": 9.186, "positions_angstrom": {"B": [[1.122, 2.387, 8.856], [8.164, 3.736, 1.789], [3.887, 8.86, 4.512], [1.325, 5.883, 4.047], [3.574, 5.401, 3.499], [0.717, 2.317, 5.222], [0.327, 6.755, 9.142], [7.604, 6.753, 7.826], [4.774, 7.534, 1.182], [6.211, 3.346, 8.555], [3.259, 2.078, 3.884], [2.265, 1.124, 7.64], [2.624, 3.47, 4.62], [1.927, 7.747, 1.393]], "C": [[6.826, 5.358, 5.027], [2.249, 2.147, 5.24], [1.748, 8.021, 2.864], [3.023, 1.432, 6.315], [6.697, 0.095, 8.62], [8.33, 6.103, 0.926], [0.806, 6.87, 6.937], [1.911, 6.028, 6.542], [0.256, 5.326, 3.068], [5.384, 4.964, 1.236], [1.111, 2.113, 1.267], [4.356, 4.037, 1.44], [4.827, 7.722, 3.913], [5.409, 6.149, 2.052], [7.805, 2.051, 6.769], [3.327, 4.817, 5.023], [6.439, 6.029, 8.521], [1.844, 6.521, 0.483], [2.565, 3.265, 3.032], [8.741, 6.246, 2.324], [2.951, 5.998, 7.472], [6.962, 9.184, 4.491], [4.765, 2.81, 8.464], [3.215, 0.608, 3.455], [3.532, 4.226, 2.518], [4.258, 2.76, 0.69], [8.263, 8.78, 5.015], [8.915, 2.969, 4.07], [8.383, 7.58, 2.883], [4.443, 4.95, 5.947], [0.023, 1.948, 6.553], [0.724, 1.36, 7.751], [1.794, 0.319, 2.977], [6.934, 7.761, 2.763], [2.932, 6.556, 8.729], [5.359, 7.564, 6.75], [1.735, 0.836, 1.605], [7.896, 4.695, 0.644], [0.96, 8.256, 6.911], [0.47, 9.073, 7.897], [0.174, 3.866, 2.76], [4.327, 8.581, 6.933], [4.593, 6.511, 3.176], [2.849, 0.196, 8.688], [2.06, 5.447, 5.335], [1.188, 7.44, 4.095], [5.114, 1.696, 1.397], [1.633, 3.736, 8.362], [5.776, 4.426, 5.597], [7.445, 2.463, 8.162], [7.27, 1.337, 0.066], [6.152, 8.205, 3.822], [6.528, 1.919, 1.214], [6.429, 4.718, 0.136], [8.878, 7.63, 4.286], [5.17, 6.532, 7.903], [6.794, 1.83, 5.874], [6.266, 7.304, 1.58], [9.046, 8.328, 9.008], [2.265, 9.116, 0.757], [7.598, 8.083, 8.702], [4.239, 7.219, 8.929], [8.931, 6.176, 7.496], [3.821, 0.184, 5.928], [7.132, 6.962, 0.45], [1.35, 3.135, 2.312], [7.169, 2.688, 2.287], [4.248, 5.621, 7.112], [3.822, 8.526, 8.242], [7.879, 1.989, 3.467], [6.806, 1.449, 4.443]], "H": [[2.81, 7.689, 2.903], [5.791, 1.862, 6.272], [1.062, 0.714, 3.668], [8.135, 8.519, 6.071], [1.033, 4.56, 8.72], [5.64, 3.605, 4.903], [8.343, 2.972, 8.47], [6.484, 0.347, 7.592], [4.136, 3.437, 7.849], [4.328, 2.534, 4.24], [9.138, 8.859, 0.756], [8.919, 0.461, 5.073], [3.793, 0.45, 2.565], [3.239, 2.406, 0.743], [7.803, 5.064, 5.39], [6.691, 6.379, 5.332], [0.04, 1.876, 1.414], [1.618, 8.698, 6.192], [4.737, 1.802, 8.072], [8.271, 1.117, 0.405], [6.383, 3.312, 2.74], [6.841, 5.348, 3.943], [4.198, 8.371, 1.748], [1.798, 7.84, 4.887], [8.882, 8.371, 2.316], [2.604, 3.97, 8.781], [1.683, 3.801, 7.284], [8.469, 4.378, 8.971], [6.209, 4.006, 6.502], [1.88, 5.577, 1.034], [4.894, 1.755, 2.448], [8.521, 6.736, 4.784], [8.336, 3.689, 4.638], [5.743, 9.04, 9.058], [3.817, 2.136, 6.57], [6.351, 8.01, 6.688], [2.346, 5.759, 3.171], [4.796, 0.743, 1.003], [8.987, 5.106, 7.349], [8.405, 1.128, 3.053], [5.826, 1.697, 4.054], [5.216, 7.094, 5.791]]}}, "structure_relaxed_by_dft": {"cubic_cell_side_angstrom": 9.186, "positions_angstrom": {"B": [[1.143, 2.391, 8.839], [8.124, 3.731, 1.81], [3.913, 8.886, 4.505], [1.312, 5.853, 4.051], [3.53, 5.394, 3.452], [0.722, 2.334, 5.21], [0.321, 6.764, 0.008], [7.608, 6.764, 7.827], [4.772, 7.582, 1.164], [6.21, 3.393, 8.488], [3.28, 2.096, 3.896], [2.276, 1.145, 7.637], [2.555, 3.488, 4.595], [1.946, 7.729, 1.393]], "C": [[6.861, 5.375, 5.135], [2.238, 2.135, 5.241], [1.774, 8.012, 2.865], [3.022, 1.446, 6.318], [6.694, 0.117, 8.611], [8.31, 6.1, 0.926], [0.81, 6.87, 6.932], [1.894, 6.013, 6.534], [0.252, 5.3, 3.062], [5.361, 4.965, 1.213], [1.115, 2.121, 1.239], [4.341, 4.029, 1.394], [4.803, 7.723, 3.916], [5.375, 6.165, 2.029], [7.799, 2.051, 6.768], [3.322, 4.788, 5.04], [6.43, 6.046, 8.514], [1.838, 6.513, 0.484], [2.538, 3.277, 3.039], [8.74, 6.224, 2.315], [2.951, 6.05, 7.436], [6.965, 9.117, 4.465], [4.797, 2.803, 8.414], [3.172, 0.622, 3.475], [3.508, 4.224, 2.467], [4.287, 2.744, 0.648], [8.281, 8.743, 5.012], [8.91, 2.935, 4.054], [8.406, 7.553, 2.891], [4.444, 4.961, 5.939], [0.032, 1.966, 6.546], [0.719, 1.379, 7.746], [1.772, 0.319, 2.983], [6.946, 7.734, 2.778], [2.927, 6.592, 8.71], [5.369, 7.615, 6.751], [1.7, 0.827, 1.603], [7.86, 4.684, 0.652], [0.968, 8.262, 6.92], [0.481, 9.08, 7.908], [0.161, 3.837, 2.741], [4.324, 8.617, 6.929], [4.558, 6.516, 3.167], [2.841, 0.22, 8.699], [2.043, 5.403, 5.345], [1.22, 7.414, 4.095], [5.098, 1.67, 1.398], [1.709, 3.731, 8.357], [5.784, 4.428, 5.611], [7.45, 2.503, 8.158], [7.256, 1.338, 0.1], [6.152, 8.129, 3.848], [6.521, 1.853, 1.272], [6.415, 4.731, 0.105], [8.906, 7.596, 4.29], [5.164, 6.575, 7.886], [6.795, 1.826, 5.881], [6.252, 7.327, 1.567], [9.034, 8.336, 9.022], [2.25, 9.109, 0.766], [7.594, 8.1, 8.676], [4.238, 7.255, 8.924], [8.943, 6.17, 7.528], [3.864, 0.231, 5.92], [7.117, 6.962, 0.443], [1.349, 3.134, 2.26], [7.141, 2.662, 2.314], [4.25, 5.675, 7.079], [3.808, 8.546, 8.243], [7.883, 1.939, 3.477], [6.797, 1.387, 4.452]], "H": [[2.834, 7.708, 2.94], [5.782, 1.913, 6.252], [1.023, 0.701, 3.669], [8.094, 8.469, 6.057], [1.017, 4.535, 8.586], [5.68, 3.623, 4.886], [8.364, 2.968, 8.489], [6.492, 0.38, 7.578], [4.139, 3.445, 7.832], [4.374, 2.488, 4.215], [9.101, 8.898, 0.759], [8.926, 0.427, 5.071], [3.766, 0.473, 2.579], [3.268, 2.373, 0.674], [7.837, 4.98, 5.408], [6.8, 6.348, 5.601], [0.027, 1.936, 1.34], [1.602, 8.701, 6.17], [4.785, 1.793, 8.016], [8.275, 1.14, 0.401], [6.354, 3.268, 2.798], [6.837, 5.51, 4.057], [4.126, 8.343, 1.761], [1.829, 7.814, 4.895], [8.897, 8.345, 2.315], [2.599, 4.026, 8.901], [1.894, 3.755, 7.288], [8.47, 4.35, 9.011], [6.164, 3.968, 6.526], [1.92, 5.552, 1.025], [4.849, 1.76, 2.444], [8.545, 6.697, 4.783], [8.304, 3.658, 4.602], [5.732, 9.06, 9.037], [3.79, 2.178, 6.591], [6.355, 8.073, 6.733], [2.351, 5.798, 3.139], [4.758, 0.717, 1.003], [9.003, 5.097, 7.362], [8.403, 1.083, 3.036], [5.813, 1.638, 4.06], [5.248, 7.162, 5.775]]}}, "run_times": ["melt and quenches on learned NEPs in LAMMPS, and an anneal on PET-MAD-S 1.6, 6 runs (127 to 128 atoms): 8,748 to 10,839 s each on 4 vCPUs (AMD EPYC).", "r²SCAN+rVV10 relaxation in VASP, 6 runs (127 to 128 atoms): 325 to 955 s each on 16 vCPUs (AMD EPYC, Intel Xeon).", "r²SCAN response to a field in VASP, 2 runs (127 to 128 atoms): 880 to 1,232 s each on 16 vCPUs (AMD EPYC).", "r²SCAN+rVV10 force constants in VASP, 2 runs (127 to 128 atoms): 627 to 876 s each on 16 vCPUs (AMD EPYC).", "r²SCAN+rVV10 elastic constants in VASP, 6 runs (127 to 128 atoms): 500 to 1,356 s each on 16 vCPUs (AMD EPYC, Intel Xeon).", "HSE06 levels in VASP, 4 runs (127 to 128 atoms): 65 to 90 s each on 16 vCPUs (AMD EPYC, Intel Xeon).", "r²SCAN optical spectrum in VASP, 4 runs (127 to 128 atoms): 205 to 312 s each on 16 vCPUs (AMD EPYC, Intel Xeon).", "r²SCAN response to a field in VASP, with no result, 2 runs: 51 to 56 s each on 16 vCPUs (AMD EPYC)."]}